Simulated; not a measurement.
{"material": "Ga(010) on YF₃(010) (β-YF₃ structure)", "family": "metal films on oxides and halides", "design": {"metal": "Ga(010)", "substrate": "YF3(010)"}, "interface": "Ga(010) on YF₃(010) (β-YF₃ structure)", "metal_structure": "α-gallium", "model": "A clean film on a clean face, at 0 K. It is strained to a common cell with at least six of its atoms to a layer, and never to a smaller one or a multiple of that, even where the two lattices match, so it usually meets the face at many different sites. The work of adhesion is the work to part them, or twice the metal's surface energy if that is less. The contact angle follows from it by the Young–Dupré equation.", "method": "r²SCAN+rVV10 with PAW, in the DFT code. The learned potential PET-MAD searched for the face's reconstruction and the film's placing, and DFT relaxed the lowest that it found, with the ceramic's lower half held and the film's outer layers rigid. There is no dipole correction. Each material's crystal, the ceramic's surface energy and the metal's were calculated once beforehand, and aren't among this design's timed runs. The crystals are from the DFT code, and a surface energy whose method isn't given above is from the DFT code.", "check_against_measurements": {"summary": "The work of adhesion was compared with published wetting, mostly read at second hand (Harding 1970, Ogino 1973, Li 1992, Gladkikh 2015, and others). Nearly all is of liquid drops, whose works were divided by 0.78, the median ratio of the liquids' measured tensions to the calculated surface energies. On 46 pairs, changes were 0.73 J/m² off, against 0.84 for predicting none, but changes of substrate alone were no better than predicting none, and Fe, Co and Ni on silica came out about 1 J/m² too low. So the least change is supported only for a change of metal. A single contact angle, fitted to all pairs, does better, at 0.60. Pairs that reacted in the laboratory were left out, though some are allowed here, such as Ti on MgO. The angle was not scored, and the height and the barrier are unchecked. Three pairs that were found later, on Y₂O₃ and BaTiO₃, were missed by 0.4 to 0.6 J/m², and leave those figures nearly as they are. Only 16 of the listed crystals were compared, so the rest are unchecked, as are films of Sb, Bi and compounds.", "properties": {"work of adhesion": {"bar": "missed, with an error in a change of 0.73 J/m² where at most 0.45 was allowed, and 73% of signs right where 80% were needed", "least_change_taken_as_resolved": "0.8 J/m²"}}, "failed": {"a work of adhesion's change between two substrates": "an error in a change of 0.68 J/m², against a bar of 0.45 and 0.60 for predicting no change"}}, "known_limit": "The work to part is the strained film's, while the metal's surface energy is the unstrained one. The contact angle, the cap on the work of adhesion and any interface energy therefore mix the two, and may be biased where the strain changes the film's area by over 5%, as it does in this cell. The size of that bias wasn't calculated.", "caution": "Some of these results are doubtful; see the notes after them.", "work_of_adhesion_J_per_m2": 0.24, "work_to_part_J_per_m2": 0.24, "work_to_part_before_sides_relax_J_per_m2": 0.24, "work_to_part_by_PET_MAD_J_per_m2": 0.22, "given_back_as_sides_relax_J_per_m2": {"film": 0.0, "ceramic": 0.0}, "contact_angle_degrees": null, "metal_surface_energy_J_per_m2": 1.32, "ceramic_surface_energy_mean_of_both_faces_J_per_m2": 0.81, "first_layer_above_highest_ceramic_atom_angstrom": 2.92, "first_layer_to_nearest_ceramic_atom": {"Ga–F": {"least_angstrom": 2.78, "mean_angstrom": 3.31, "film_atoms": 6, "film_atoms_near_the_least": 3, "near_means_within_angstrom": 0.35}, "Ga–Y": {"least_angstrom": 3.98, "mean_angstrom": 4.45, "film_atoms": 6, "film_atoms_near_the_least": 3, "near_means_within_angstrom": 0.35}}, "in_the_top_angstrom_of_a_cell_of_the_bare_face": "2 F", "area_angstrom2": 55.3, "film_principal_strains": [-0.0321, -0.0488], "angle_as_laid_between_film_shortest_in_plane_bond_and_face_shortest_repeat_degrees": 55.9, "k_mesh": [6, 2, 1], "electron_barrier_with_HSE06_edges_eV": 4.0, "ceramic_HSE06_gap_on_its_mesh_eV": 10.32, "barrier_range_over_the_middle_atoms_eV": 0.04, "barrier_definition": "The bulk's HSE06 conduction edge, lined up on the electrostatic potential at the slab's middle atoms, less the slab's r²SCAN+rVV10 Fermi level. The range is the span of those atoms' line-ups. That span is between single sites of a thin, relaxed slab, and isn't the mean's error. In 173 test designs the innermost atoms alone moved the mean by at most about 0.25 eV.", "crystals": ["YF₃ is indexed in Pnma, with a = 6.364 Å, b = 6.838 Å, c = 4.347 Å, as DFT relaxed it. It started from the Crystallography Open Database's entry 4124705, which PET-MAD relaxed first.", "Ga is indexed in Cmce, with a = 4.461 Å, b = 7.564 Å, c = 4.491 Å, as DFT relaxed it."], "structure_relaxed_by_PET_MAD": {"cell_angstrom": [[4.347, 0.0, 0.0], [0.0, 12.729, 0.0], [0.0, 0.0, 36.48]], "elements": ["F", "F", "F", "F", "Y", "Y", "Y", "Y", "F", "F", "F", "F", "F", "F", "F", "F", "F", "F", "F", "F", "Y", "Y", "Y", "Y", "F", "F", "F", "F", "F", "F", "F", "F", "F", "F", "F", "F", "Y", "Y", "Y", "Y", "F", "F", "F", "F", "F", "F", "F", "F", "F", "F", "F", "F", "Y", "Y", "Y", "Y", "F", "F", "F", "F", "F", "F", "F", "F", "Ga", "Ga", "Ga", "Ga", "Ga", "Ga", "Ga", "Ga", "Ga", "Ga", "Ga", "Ga", "Ga", "Ga", "Ga", "Ga", "Ga", "Ga", "Ga", "Ga", "Ga", "Ga", "Ga", "Ga", "Ga", "Ga", "Ga", "Ga", "Ga", "Ga", "Ga", "Ga", "Ga", "Ga", "Ga", "Ga"], "positions_angstrom": [[3.74, 1.011, 5.5], [3.74, 7.376, 5.5], [2.777, 4.194, 5.5], [2.777, 10.558, 5.5], [3.997, 5.563, 6.757], [3.997, 11.927, 6.757], [2.52, 2.38, 6.757], [2.52, 8.745, 6.757], [0.452, 3.318, 6.714], [0.452, 9.683, 6.714], [1.718, 0.136, 6.714], [1.718, 6.5, 6.714], [2.73, 4.236, 8.074], [2.73, 10.6, 8.074], [3.788, 1.054, 8.074], [3.788, 7.418, 8.074], [1.644, 2.139, 8.891], [1.644, 8.503, 8.891], [0.527, 5.321, 8.892], [0.527, 11.685, 8.892], [0.281, 0.831, 10.19], [0.281, 7.196, 10.19], [1.89, 4.013, 10.19], [1.89, 10.378, 10.19], [3.969, 3.042, 10.198], [3.969, 9.407, 10.198], [2.55, 6.225, 10.198], [2.55, 12.589, 10.198], [0.514, 5.308, 11.468], [0.514, 11.672, 11.468], [1.66, 2.126, 11.468], [1.66, 8.49, 11.468], [3.841, 1.044, 12.378], [3.842, 7.41, 12.376], [2.679, 4.226, 12.376], [2.681, 10.591, 12.376], [4.078, 5.51, 13.626], [4.076, 11.875, 13.626], [2.439, 2.327, 13.625], [2.441, 8.691, 13.624], [0.373, 3.3, 13.65], [0.372, 9.666, 13.653], [1.798, 0.117, 13.65], [1.802, 6.481, 13.651], [2.702, 4.202, 14.958], [2.696, 10.571, 14.957], [3.812, 1.022, 14.961], [3.82, 7.388, 14.957], [1.618, 2.108, 15.794], [1.624, 8.475, 15.791], [0.549, 5.294, 15.793], [0.545, 11.665, 15.802], [0.329, 0.799, 17.086], [0.338, 7.159, 17.083], [1.832, 3.973, 17.081], [1.828, 10.336, 17.078], [3.894, 3.029, 17.165], [3.896, 9.406, 17.154], [2.623, 6.216, 17.161], [2.614, 12.578, 17.181], [0.614, 5.331, 18.382], [0.596, 11.703, 18.399], [1.558, 2.163, 18.393], [1.562, 8.538, 18.384], [6.251, 3.506, 22.007], [4.292, 7.278, 21.065], [4.823, 12.163, 21.117], [6.451, 5.913, 21.004], [8.448, 9.735, 21.92], [6.99, 13.813, 21.145], [3.956, 3.38, 23.452], [2.905, 7.282, 23.304], [3.05, 12.124, 23.269], [5.063, 5.738, 23.32], [6.192, 9.751, 23.281], [5.192, 13.841, 23.297], [5.849, 5.534, 25.773], [5.849, 9.777, 25.773], [5.849, 14.02, 25.773], [7.283, 3.412, 25.773], [7.283, 7.655, 25.773], [7.283, 11.898, 25.773], [3.675, 5.534, 27.198], [3.675, 9.777, 27.198], [3.675, 14.02, 27.198], [5.11, 3.412, 27.198], [5.11, 7.655, 27.198], [5.11, 11.898, 27.198], [5.849, 3.412, 29.555], [5.849, 7.655, 29.555], [5.849, 11.898, 29.555], [7.283, 5.534, 29.555], [7.283, 9.777, 29.555], [7.283, 14.02, 29.555], [3.675, 3.412, 30.98], [3.675, 7.655, 30.98], [3.675, 11.898, 30.98], [5.11, 5.534, 30.98], [5.11, 9.777, 30.98], [5.11, 14.02, 30.98]]}, "structure_relaxed_by_DFT": {"cell_angstrom": [[4.347, 0.0, 0.0], [0.0, 12.729, 0.0], [0.0, 0.0, 36.48]], "elements": ["F", "F", "F", "F", "Y", "Y", "Y", "Y", "F", "F", "F", "F", "F", "F", "F", "F", "F", "F", "F", "F", "Y", "Y", "Y", "Y", "F", "F", "F", "F", "F", "F", "F", "F", "F", "F", "F", "F", "Y", "Y", "Y", "Y", "F", "F", "F", "F", "F", "F", "F", "F", "F", "F", "F", "F", "Y", "Y", "Y", "Y", "F", "F", "F", "F", "F", "F", "F", "F", "Ga", "Ga", "Ga", "Ga", "Ga", "Ga", "Ga", "Ga", "Ga", "Ga", "Ga", "Ga", "Ga", "Ga", "Ga", "Ga", "Ga", "Ga", "Ga", "Ga", "Ga", "Ga", "Ga", "Ga", "Ga", "Ga", "Ga", "Ga", "Ga", "Ga", "Ga", "Ga", "Ga", "Ga", "Ga", "Ga"], "positions_angstrom": [[3.74, 1.011, 5.5], [3.74, 7.376, 5.5], [2.777, 4.194, 5.5], [2.777, 10.558, 5.5], [3.997, 5.563, 6.757], [3.997, 11.927, 6.757], [2.52, 2.38, 6.757], [2.52, 8.745, 6.757], [0.452, 3.318, 6.714], [0.452, 9.683, 6.714], [1.718, 0.136, 6.714], [1.718, 6.5, 6.714], [2.73, 4.236, 8.074], [2.73, 10.6, 8.074], [3.788, 1.054, 8.074], [3.788, 7.418, 8.074], [1.644, 2.139, 8.891], [1.644, 8.503, 8.891], [0.527, 5.321, 8.892], [0.527, 11.685, 8.892], [0.281, 0.831, 10.19], [0.281, 7.196, 10.19], [1.89, 4.013, 10.19], [1.89, 10.378, 10.19], [3.969, 3.042, 10.198], [3.969, 9.407, 10.198], [2.55, 6.225, 10.198], [2.55, 12.589, 10.198], [0.514, 5.308, 11.468], [0.514, 11.672, 11.468], [1.66, 2.126, 11.468], [1.66, 8.49, 11.468], [3.835, 1.056, 12.337], [3.836, 7.419, 12.338], [2.68, 4.237, 12.337], [2.68, 10.601, 12.335], [4.061, 5.529, 13.61], [4.06, 11.893, 13.605], [2.447, 2.348, 13.609], [2.45, 8.709, 13.608], [0.37, 3.318, 13.604], [0.371, 9.683, 13.603], [1.789, 0.137, 13.601], [1.792, 6.499, 13.602], [2.695, 4.219, 14.911], [2.693, 10.585, 14.905], [3.803, 1.037, 14.91], [3.808, 7.4, 14.913], [1.601, 2.121, 15.725], [1.606, 8.482, 15.72], [0.547, 5.305, 15.725], [0.544, 11.671, 15.72], [0.315, 0.798, 17.035], [0.328, 7.161, 17.047], [1.822, 3.977, 17.04], [1.824, 10.336, 17.027], [3.88, 3.028, 17.083], [3.889, 9.396, 17.072], [2.603, 6.221, 17.09], [2.597, 12.583, 17.092], [0.565, 5.32, 18.281], [0.559, 11.684, 18.277], [1.556, 2.154, 18.29], [1.575, 8.536, 18.285], [6.149, 3.571, 21.787], [4.159, 7.466, 20.983], [4.624, 12.368, 20.953], [6.322, 6.06, 20.865], [8.588, 9.943, 21.761], [6.763, 13.875, 20.901], [3.849, 3.383, 23.274], [2.871, 7.073, 23.271], [2.969, 12.204, 23.15], [5.04, 5.667, 23.246], [6.334, 9.644, 23.149], [5.165, 13.892, 23.252], [5.95, 5.577, 25.67], [5.95, 9.82, 25.67], [5.95, 14.062, 25.67], [7.384, 3.455, 25.67], [7.384, 7.698, 25.67], [7.384, 11.941, 25.67], [3.776, 5.577, 27.094], [3.776, 9.82, 27.094], [3.776, 14.062, 27.094], [5.211, 3.455, 27.094], [5.211, 7.698, 27.094], [5.211, 11.941, 27.094], [5.95, 3.455, 29.452], [5.95, 7.698, 29.452], [5.95, 11.941, 29.452], [7.384, 5.577, 29.452], [7.384, 9.82, 29.452], [7.384, 14.062, 29.452], [3.776, 3.455, 30.876], [3.776, 7.698, 30.876], [3.776, 11.941, 30.876], [5.211, 5.577, 30.876], [5.211, 9.82, 30.876], [5.211, 14.062, 30.876]]}, "notes_on_the_results": {"warnings": ["The first layer's atoms have moved sideways against one another by 1.0 Å in rms, so that layer has turned or rearranged under the rest of the film, and the results are for that structure. In PET-MAD this placing takes 0.22 J/m² to part, against a median of 0.13 for all 16.", "Ga(010) is a costly face of α-Ga (1.32 J/m², against 0.75 for (100) by the same method), so it overstates how strongly gallium can hold."], "why_null": "Values of contact_angle_degrees that aren't known to be sound are left out."}, "run_times": ["search of a film's placings with PET-MAD (100 atoms): 148 s on 16 vCPUs (AMD EPYC).", "r²SCAN+rVV10 relaxation of a slab, 5 runs (36 to 100 atoms): 29 to 196 s each on 16 vCPUs (AMD EPYC, Intel Xeon).", "r²SCAN+rVV10 relaxation of a joined cell (100 atoms): 222 s on 16 vCPUs (AMD EPYC).", "r²SCAN+rVV10 relaxation of a bare slab, 2 runs (64 atoms): 76 to 107 s each on 16 vCPUs (AMD EPYC).", "r²SCAN+rVV10 relaxation of a bare film in the DFT code, 2 runs (36 atoms): 51 to 58 s each on 16 vCPUs (AMD EPYC).", "r²SCAN+rVV10 single point of a crystal (16 atoms): 6 s on 16 vCPUs (AMD EPYC).", "HSE06 single point of a crystal (16 atoms): 25 s on 16 vCPUs (Intel Xeon).", "r²SCAN+rVV10 single point of a joined cell (100 atoms): 159 s on 16 vCPUs (Intel Xeon)."]}